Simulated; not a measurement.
{"formula": "Ca4N2S", "space_group": "Cmcm", "property": "electric field gradients and quadrupole couplings", "method": {"name": "r²SCAN", "program": "dft", "known_error": "In our tests on 74 crystals, 83 quadrupole couplings of various elements lay typically 10% from the measured ones, and within 25% four times in five, though small ones can be far off."}, "notes": ["The gradients are for atoms at rest. Vzz is the tensor's principal value of largest size. A coupling is the size of eQVzz/h, for the isotope's tabulated quadrupole moment Q (Stone, IAEA, INDC(NDS)-0833, 2021). A site's number counts its element's sites in the structure's order.", "The remaining notes are on the crystal's structure and ground state.", "The gap in r²SCAN is typically 20 to 30% too narrow, by our tests."], "structure": {"cell": {"a": 3.667, "b": 12.106, "c": 11.931}, "sites": [["Ca", "4a", 0, 0, 0], ["Ca", "4c", 0, 0.4439, 0.25], ["Ca", "8f", 0, 0.2642, 0.604], ["N", "8f", 0, 0.3639, 0.069], ["S", "4c", 0, 0.1111, 0.25]], "relaxed_in": "r²SCAN", "starting_structure": "a calculated one from the Alexandria database"}, "values": {"sites": {"Ca1": {"Vzz_1e21_V_per_m2": 7.62, "asymmetry": 0.01, "isotope": "43Ca", "quadrupole_coupling_size_MHz": 7.52, "highest_NQR_line_MHz": 1.61}, "Ca2": {"Vzz_1e21_V_per_m2": -6.72, "asymmetry": 0.63, "isotope": "43Ca", "quadrupole_coupling_size_MHz": 6.63, "highest_NQR_line_MHz": 1.36}, "Ca3": {"Vzz_1e21_V_per_m2": 2.95, "asymmetry": 0.3, "isotope": "43Ca", "quadrupole_coupling_size_MHz": 2.91, "highest_NQR_line_MHz": 0.618}, "N": {"Vzz_1e21_V_per_m2": -0.98, "asymmetry": 0.45, "Vzz_axis": "at 31° to its shortest bond (to Ca)", "isotope": "14N", "quadrupole_coupling_size_MHz": 0.484, "highest_NQR_line_MHz": 0.417}, "S": {"Vzz_1e21_V_per_m2": -2.96, "asymmetry": 0.62, "isotope": "33S", "quadrupole_coupling_size_MHz": 4.97, "highest_NQR_line_MHz": 2.64}}}, "ground_state": {"method": "r²SCAN", "program": "dft", "energy_above_hull_meV_per_atom": 17, "magnetic_order": "none"}, "notes_on_the_results": {"notes": ["By Löwdin's projections, N's p orbital along the axis of Vzz holds 1.46 electrons, and the two across it 1.44 each on average. These counts move charge from anions to cations, so they compare only between sites with like neighbours, and to about 0.03 electron. In our tests an imbalance of under 0.2 electron followed the gradient poorly."]}, "run_times": {"this_property": ["r²SCAN single point with electric field gradients (14 atoms, 180 k-points): 13 s on 4 vCPUs (AMD EPYC).", "r²SCAN single point (14 atoms, 180 k-points): 23 s on 4 vCPUs (AMD EPYC).", "Together these used 2.4 vCPU-minutes."]}}